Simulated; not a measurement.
{"formula": "Ba6Ag5", "space_group": "Immm", "property": "electric field gradients and quadrupole couplings", "method": {"name": "r²SCAN", "program": "dft", "known_error": "In our tests on 74 crystals, 83 quadrupole couplings of various elements lay typically 10% from the measured ones, and within 25% four times in five, though small ones can be far off."}, "notes": ["The gradients are for atoms at rest. Vzz is the tensor's principal value of largest size. A coupling is the size of eQVzz/h, for the isotope's tabulated quadrupole moment Q (Stone, IAEA, INDC(NDS)-0833, 2021). A site's number counts its element's sites in the structure's order."], "caution": "Some of these results are doubtful; see the notes after them.", "values": {"sites": {"Ba1": {"Vzz_1e21_V_per_m2": -3.4, "asymmetry": 0.65, "Vzz_axis": "along c", "isotope": "137Ba", "quadrupole_coupling_size_MHz": 19.4, "highest_NQR_line_MHz": 10.4}, "Ba2": {"Vzz_1e21_V_per_m2": 3.55, "asymmetry": 0.21, "Vzz_axis": "towards a neighbouring Ag", "isotope": "137Ba", "quadrupole_coupling_size_MHz": 20.2, "highest_NQR_line_MHz": 10.2}, "Ag1": {"Vzz_1e21_V_per_m2": -2.29, "asymmetry": 0.92}, "Ag2": {"Vzz_1e21_V_per_m2": null}, "Ag3": {"Vzz_1e21_V_per_m2": -1.04, "asymmetry": 0.44}}}, "structure": {"cell": {"a": 5.767, "b": 8.167, "c": 17.284}, "sites": [["Ba", "4g", 0, 0.2446, 0], ["Ba", "8l", 0, 0.2525, 0.3312], ["Ag", "2b", 0, 0.5, 0.5], ["Ag", "4i", 0, 0, 0.1667], ["Ag", "4j", 0.5, 0, 0.3343]], "relaxed_in": "r²SCAN", "starting_structure": "a calculated one from the Alexandria database"}, "ground_state": {"method": "r²SCAN", "program": "dft", "energy_above_hull_meV_per_atom": 38, "magnetic_order": "none"}, "notes_on_the_results": {"notes": ["In 10²¹ V/m², Vzz comes out as −0.65 (asymmetry 0.58) at Ag2. That isn't given as a value, since it changes much with the k-points.", "At Ag1 and Ag3, a coarser mesh of k-points may change the gradient by up to a quarter, or by 0.04 × 10²¹ V/m² where it is small.", "Where the asymmetry is near 1, Vzz's sign and axis say little."]}, "run_times": {"this_property": ["r²SCAN single point with electric field gradients, 2 runs (11 atoms): 14 s (480 k-points) and 14 s (240 k-points) on 16 vCPUs (AMD EPYC)."]}}